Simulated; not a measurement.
{"title": "Selective deposition: Ru(dmbd)(CO)₃ [tricarbonyl(2,3-dimethylbutadiene)ruthenium] on a layer of the inhibitor EtOH [ethanol] on bare Cu(111)", "layer": {"each_molecule_binds_by": "EtOH → C₂H₅O* + ½ H₂", "molecules_in_the_full_cell": 7, "molecules_per_nm2": 4.7, "note": "The layer is taken as given here, whether or not it would form and last at a process's temperature."}, "notation": "A star marks what is bound to the surface, and an inhibitor's group is written as its formula in square brackets.", "series": [{"series": "Selective deposition: Ru(dmbd)(CO)₃ [tricarbonyl(2,3-dimethylbutadiene)ruthenium] on a layer of EtOH [ethanol] on each surface", "what_changes": "the surface"}, {"series": "Selective deposition: each precursor on a layer of EtOH [ethanol] on bare Cu(111)", "what_changes": "the precursor"}, {"series": "Selective deposition: Ru(dmbd)(CO)₃ [tricarbonyl(2,3-dimethylbutadiene)ruthenium] on a layer of each inhibitor on bare Cu(111)", "what_changes": "the inhibitor"}], "method": {"slab": "The slab was cut from the bulk crystal, with 4 atomic layers. The lowest 2 are held at the bulk's places. Its pattern was then repeated in a wider cell. Learned potentials proposed the layer's packing. For this record DFT relaxed all but the 54 held atoms of the slab's 164 (Cu₁₀₈C₁₄H₃₅O₇), in a periodic cell of 13.08 by 13.08 Å at 120° (1.48 nm²) that is 30 Å high. Those atoms and that height are the full layer's.", "dft": "Plane-wave PAW DFT, with a cutoff of 540 eV (around which the plane waves fade out), a 2×2 mesh of k-points shifted from Γ by 0.5 and 0.5 of a step, Gaussian smearing of 0.2 eV and a dipole correction. Each gas is one molecule in a box, at the same cutoff. Structures were converged on r²SCAN+rVV10's own forces, to 0.05 eV/Å, or at worst 0.1, unless a doubt says otherwise, by our optimiser, in which a learned potential only chooses the next point. Each energy is then a single point with a search for lower electronic states, magnetic ones included. The values in optB88-vdW and rev-vdW-DF2 are such single points on r²SCAN+rVV10's structures, and not those methods' own minima or saddles.", "search": "The structures were proposed by the potential PET-MAD (PET-MAD-S 1.6, learned from r²SCAN without spin), with D3(BJ) added. For binding, the whole precursor was dropped on the layer from up to 30 starts, and the lowest were briefly annealed with the layer. A reaction's own start counts as bound too, unless the potential's way in to it has a hump that would hinder it. A lower start behind such a hump is noted, or listed as a reaction if it binds by over 1.8 eV. Each search's energies count from the lowest, in DFT, of a few forms of the layer alone, among them any lower one that it had itself made. These reactions were searched, unless a note says otherwise: up to three sorts with the face itself, at the roomiest places that the layer leaves, and the likeliest of a few sorts of attack on the inhibitor. For each, the precursor was lowered into the layer from up to 30 starts, held with its bonds half made, and annealed. The lowest structures were climbed to saddles, or scanned along those bonds. Where the top was low, the precursor was also drawn back out by stages, to look for a higher point on its way in. DFT then converged the best path's top and its products, but didn't follow the path between them. A saddle has a negative curvature in DFT along the reacting bonds, and may have soft unstable motions besides. Where none was reached, the top is a structure that springs held, without the springs' energy, which can lie above or below the true saddle. Where the way in has a top too, the values are for the one whose free energy at 500 K is estimated to be higher, and each rate takes whichever is higher by its own method and temperature. A second learned potential also annealed some of the best structures, and its structure is used where DFT found that clearly lower, or as a doubt says. A lower pose or path, or another reaction altogether, may exist.", "states": "All of these are r²SCAN+rVV10's, unless a key names another method. An atom's number is its place in the cell, and a bonded neighbour is any atom within about 1.3 times the sum of the covalent radii, which at a saddle can be a mere contact. Energies count from the surface before the step, with any arriving gas far away. The dipole is the whole cell's, and is positive where its positive end is on top. The room above a site is the mean distance to the inhibitors' nearest heavy atom from points 1.5, 3 and 4.5 Å above it, each counted up to 6 Å. Positions are those of the precursor and the atoms that hold it, with the vacuum along +z.", "rates": "Rates are by transition-state theory, from each named method's energies on r²SCAN+rVV10's structures, with a value for each temperature. The spread is the range of the methods' logarithms. rev-vdW-DF2 and optB88-vdW are close kin, so their agreement shows little. Gases are ideal, with their translation, rigid rotation, symmetry number and spin. Estimated vibrations come from a rule of ours, which turns a gas's rigid motions into soft vibrations and is fitted to calculated ones, so their prefactors are only typical ones. On 919 calculated states, most of them outside that fit, it misses the free energy's thermal part by 12% on average (about 13-fold in a rate at 280 °C), and by far more with bulky ligands, so it's shifted to match a like calculated state where there is one. For a bulky precursor that is bonded or reacting on an insulator's layer, that shift instead comes from fits of ours to how tightly its structure is held, made on about 4,000 calculated states. With each face left out in turn, they miss those states' thermal part by 5% on average (about threefold in a rate at 250 °C). They're less sure in the most crowded states, and at a top that is no saddle. On a conductor's layer the same fits are used, and are less sure, since they were made on insulators. They're corrected there by half of their mean miss on the clean face, for that precursor or else for others. Every site is taken to cover 0.2 nm², to match the calculated one, to ignore its neighbours and to trap each molecule that strikes it while it's empty. Desorption follows from that by detailed balance. “At once” marks a constant over kT/h, about 10¹³ s⁻¹, where this theory fails and no spread is given. A reaction's rate is how fast an unreacted site is converted for good, if that were its only reaction. A product can fall back until its by-product leaves, or until a further step uses it up, which is assumed to take a second. Only the time that a site spends unreacted is counted, so a rate can exceed that step's. The rate includes the wait for a molecule, so it can't exceed the collisions, and methods that all reach that limit may still differ on the barrier. Tunnelling, other conformers and a weakly bound molecule's free gliding are left out, so the spread isn't the whole error. These are single steps on an ideal face, and not rates of growth."}, "known_errors": ["This method's transition states missed our check against measurements: r²SCAN+rVV10 put 18 of 19, mostly of small molecules on silicon and metals, lower against the gas than experiments do, and was off by 0.38 eV on average (76% of their mean size, or 3.7 decades in a rate at 250 °C), and rev-vdW-DF2 by 0.30 eV (59%). A second check judged r²SCAN+rVV10's mean errors by pass marks that we fixed beforehand. Its measurements are mostly of small molecules, and its desorptions mostly of weakly bound ones, near 200 K. The 55 free-energy barriers to desorption from metals were 22% off, mostly too high, which passes, but is no better than guessing one value for all (rev-vdW-DF2 was 30% off, mostly too low, and misses). Without Au and Ag r²SCAN+rVV10's error is 32%, which would miss. The 31 on bare oxides and graphite were 18% off, which passes (rev-vdW-DF2 was 29% off, and misses). The 20 prefactors of desorption were 1.5 decades off, mostly too high, which only just passes, but is no better than guessing one value for all. The 16 free-energy barriers to a first reaction on metals were 26% off, mostly too low, which misses (rev-vdW-DF2 was 26% off, mostly too low, and misses). The 14 free-energy barriers to a layer's decomposition on metals were 51% off, mostly too high, which misses, and is no better than guessing one value for all (rev-vdW-DF2 was 50% off, and misses). The worst was four times too high, in a perfect layer that left its fragments no free site, and 3 more layers gave no value. The 10 chances that a precursor reacts at a collision were 4.2 decades off, too high in 8, which misses, and is no better than guessing one value for all (rev-vdW-DF2 was 4.0 decades off, too high in 8, and misses). About half of those references are our estimates from the dose that saturates a face, whereas the calculation is for its best site. The 12 chances that H₂ or CH₄ reacts at a collision with a metal were 1.6 decades off, too high in 12, which passes (rev-vdW-DF2 was 1.0 decades off, too high in 10, and passes). The 43 full layers' densities were 27% off, which misses. On metals the outcome was right for 42 of 43 molecules that react on heating, and 18 of 27 that leave whole, which misses. Another 5 of its slowest cases hadn't ended. No rate was checked for a precursor of Mo, Ru or Hf, on a native oxide, or for any precursor on a layer.", "The layer is one packing in a small periodic cell, on an ideal slab, and a missing molecule repeats in every cell. A real layer has a range of gaps, and boundaries and dirt, and can spread aside to make room. A co-reactant can also change it, as by hydrolysing a silane's remaining ligands. So these numbers don't say whether a real film grows. No barrier in a layer has been checked against a measurement.", "Forty cases on layers were searched again, from another seed and with twice the effort. In r²SCAN+rVV10, 76 bound states moved by 0.06 eV on average (5% of the binding), and three were lower by 0.2 to 0.9 eV. 126 reactions' tops moved by 0.15 eV (13% of their mean distance from the gas's level): 12 were lower by 0.2 to 1.3 eV, and 14 higher by 0.2 to 1.0. So the fastest rate at 250 °C moved over a hundredfold on 17 of 75 faces. Both searches share their potentials and their rules for sites, and can miss the same path.", "Outside the rates, energies are electronic ones, extrapolated to no smearing, with no zero-point, thermal or entropy terms and no spin–orbit coupling. They hold for this slab and coverage, and the slab's size wasn't varied for this case.", "These are calculated steps on ideal slabs, and no forecast of whether or where a film grows, even where the methods agree. A rule that we built on such steps called 22 of 50 published cases of selective deposition rightly (44%), where always saying “no selectivity” gets 25."], "on_the_full_layer": {"the_layer_alone": {"room_above_the_roomiest_site_Å": 2.2, "work_function_eV": 3.2, "dipole_e_Å": 1.43}, "binding": {"value": {"quantity": "adsorption energy of the whole precursor, which is negative where it binds", "eV": {"r²SCAN+rVV10": -0.48, "optB88-vdW": -0.63, "rev-vdW-DF2": -0.39}, "agreement": "The slab's 3 methods with dispersion agree on the sign, and span 0.24 eV, or 50% of r²SCAN+rVV10's value."}, "held_by": "no bond or hydrogen bond, going by distances", "shortest_distances_Å": {"its C to an inhibitor's H": 2.66}, "height_of_its_Ru_above_the_undisturbed_layer's_highest_heavy_atom_Å": 3.3, "bader_charge_of_the_bound_molecule_e": -0.02}, "reactions": [{"sort": "scission of its Ru–CO bond", "equation": "Ru(dmbd)(CO)₃ → Ru(dmbd)(CO)₂* + CO*"}, {"sort": "scission of its Ru–dmbd bond", "equation": "Ru(dmbd)(CO)₃ → Ru(CO)₃* + dmbd*", "outcome": "Its products didn't keep their bonds as DFT relaxed them."}], "not_searched": ["No attack on the inhibitor was searched, since none of the usual sorts suits it and this precursor."], "rates": {"celsius": [150, 250, 350], "gas_pressure_Pa": 10, "log10_collisions_with_a_site_per_second": [4.2, 4.1, 4.1], "the_whole_molecule": {"vibrations": "estimated", "entropy_of_adsorption_J_per_mol_K_at_250_C_and_1_bar": -201, "desorption": {"log10_rate_constant_per_second": {"r²SCAN+rVV10": ["at once", "at once", "at once"], "rev-vdW-DF2": ["at once", "at once", "at once"], "optB88-vdW": [12.2, "at once", "at once"]}}, "log10_share_of_sites_taken_if_it_did_not_react": {"r²SCAN+rVV10": [-9.8, -10.7, -11.3], "rev-vdW-DF2": [-10.9, -11.6, -12.1], "optB88-vdW": [-8.0, -9.3, -10.1], "spread": [2.9, 2.3, 2.0]}}, "reactions": [{"equation": "Ru(dmbd)(CO)₃ → Ru(dmbd)(CO)₂* + CO*"}]}}, "on_the_layer_with_one_molecule_missing": {"the_layer_alone": {"room_above_the_roomiest_site_Å": 3.0, "work_function_eV": 3.3, "dipole_e_Å": 1.35}, "binding": {"value": {"quantity": "adsorption energy of the whole precursor, which is negative where it binds", "eV": {"r²SCAN+rVV10": -0.73, "optB88-vdW": -0.83, "rev-vdW-DF2": -0.54}, "agreement": "The slab's 3 methods with dispersion agree on the sign, and span 0.29 eV, or 40% of r²SCAN+rVV10's value."}, "held_by": "no bond or hydrogen bond, going by distances", "shortest_distances_Å": {"its H to the face's Cu": 2.91}, "height_of_its_Ru_above_the_undisturbed_layer's_highest_heavy_atom_Å": 3.0, "bader_charge_of_the_bound_molecule_e": -0.06}, "reactions": [{"sort": "scission of its Ru–CO bond", "equation": "Ru(dmbd)(CO)₃ → Ru(dmbd)(CO)₂* + CO*"}, {"sort": "scission of its Ru–dmbd bond", "equation": "Ru(dmbd)(CO)₃ → Ru(CO)₃* + dmbd*"}], "not_searched": ["No attack on the inhibitor was searched, since none of the usual sorts suits it and this precursor."], "rates": {"celsius": [150, 250, 350], "gas_pressure_Pa": 10, "log10_collisions_with_a_site_per_second": [4.2, 4.1, 4.1], "the_whole_molecule": {"vibrations": "estimated", "entropy_of_adsorption_J_per_mol_K_at_250_C_and_1_bar": -201, "desorption": {"log10_prefactor_per_second_at_250_C": 18.4, "arrhenius_activation_energy_eV_at_250_C": {"r²SCAN+rVV10": 0.62, "optB88-vdW": 0.72}, "log10_rate_constant_per_second": {"r²SCAN+rVV10": [11.1, 12.5, "at once"], "rev-vdW-DF2": ["at once", "at once", "at once"], "optB88-vdW": [9.8, 11.5, 12.6]}}, "log10_share_of_sites_taken_if_it_did_not_react": {"r²SCAN+rVV10": [-6.9, -8.4, -9.3], "rev-vdW-DF2": [-9.1, -10.1, -10.8], "optB88-vdW": [-5.6, -7.4, -8.5], "spread": [3.5, 2.7, 2.3]}}, "reactions": [{"equation": "Ru(dmbd)(CO)₃ → Ru(dmbd)(CO)₂* + CO*"}, {"equation": "Ru(dmbd)(CO)₃ → Ru(CO)₃* + dmbd*"}]}}, "run_times": ["annealing of the layer with the learned potential PET-MAD and D3(BJ), 2 runs (156 to 164 atoms): 412 to 886 s each on 16 vCPUs (AMD EPYC).", "search for the precursor's poses on the layer with the learned potential PET-MAD and D3(BJ), 2 runs (179 to 187 atoms): 1,003 to 1,746 s each on 16 vCPUs (AMD EPYC).", "search for the precursor's reaction in the layer with the learned potential PET-MAD and D3(BJ), 4 runs (179 to 187 atoms): 2,461 to 5,156 s each on 16 vCPUs (AMD EPYC, Intel Xeon).", "r²SCAN+rVV10 relaxation of a molecule in the DFT code, with the learned potential PET-MAD choosing the steps (23 atoms): 43 s on 16 vCPUs (AMD EPYC).", "r²SCAN+rVV10 single point of a molecule in the DFT code, with a search for lower electronic states (23 atoms): 45 s on 16 vCPUs (AMD EPYC).", "r²SCAN+rVV10 relaxation, with the learned potential PET-MAD choosing the steps, 18 runs (156 to 187 atoms): 178 to 1,758 s each on 16 vCPUs (AMD EPYC, Intel Xeon).", "anneals by molecular dynamics, and relaxations with a learned potential, and not DFT, 8 runs (179 to 187 atoms): 158 to 233 s each on one shared H100.", "a run of the DFT code that needed more memory, 18 runs (179 to 187 atoms): 813 to 4,854 s each on 16 vCPUs (AMD EPYC, Intel Xeon).", "r²SCAN+rVV10 single point, with a search for lower electronic states, 7 runs (179 to 187 atoms): 786 to 2,019 s each on 32 vCPUs (AMD EPYC, Intel Xeon).", "r²SCAN+rVV10 single point, with a search for lower electronic states, 7 runs (156 to 187 atoms): 1,470 to 5,721 s each on 16 vCPUs (AMD EPYC, Intel Xeon).", "r²SCAN+rVV10 search for a saddle in the DFT code, with the learned potential PET-MAD choosing the steps, 6 runs (179 to 187 atoms): 391 to 7,778 s each on 16 vCPUs (AMD EPYC, Intel Xeon).", "rev-vdW-DF2 single point, with a search for lower electronic states, 8 runs (156 to 187 atoms): 686 to 4,920 s each on 16 vCPUs (AMD EPYC, Intel Xeon).", "optB88-vdW single point, with a search for lower electronic states, 7 runs (156 to 187 atoms): 806 to 2,866 s each on 16 vCPUs (AMD EPYC, Intel Xeon).", "rev-vdW-DF2 single point of a molecule in the DFT code, with a search for lower electronic states (23 atoms): 19 s on 16 vCPUs (AMD EPYC).", "optB88-vdW single point of a molecule in the DFT code, with a search for lower electronic states (23 atoms): 19 s on 16 vCPUs (AMD EPYC).", "rev-vdW-DF2 single point, with a search for lower electronic states, 5 runs (179 to 187 atoms): 444 to 2,393 s each on 32 vCPUs (AMD EPYC, Intel Xeon).", "optB88-vdW single point, with a search for lower electronic states, 6 runs (179 to 187 atoms): 455 to 1,136 s each on 32 vCPUs (AMD EPYC, Intel Xeon).", "r²SCAN+rVV10 held relaxation, with the learned potential PET-MAD choosing the steps (179 atoms): 955 s on 16 vCPUs (Intel Xeon)."]}